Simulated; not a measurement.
{"formula": "Ba4Ti3O10", "space_group": "Fmm2", "property": "point defect", "of": {"defect": "Ho on Ba's site", "site": ["Ba", "8c", 0, 0.0677, 0]}, "method": {"name": "HSE06 supercell at one k-point, with the atoms held where r²SCAN left them after a search in PBEsol, and corrected for its size, with the 4f electrons of Ho held in the core, as many as Ho³⁺ has", "program": "VASP 6.6.1, with our DFT code for the band gap and the permittivities, and pydefect 0.10.1 for the correction", "known_error": "This sort of defect wasn't checked systematically, but donors' levels deeper than 0.1 eV were 0.3 eV from measured ones on average, and anion vacancies' 0.5 eV; any level at which the 4f shell of Ho gains or loses an electron is missing, and so is any charge that needs one."}, "notes": ["Charges from +1 to −1 were calculated, in a supercell of 85 atoms whose images lie 9.0 Å apart. There, at one mean-value k-point, away from Γ, VASP relaxed eleven defect structures with PBEsol, and then, with r²SCAN, the best at each charge that the defect held. A relaxation stops, often at its first step in the second functional, once it is predicted to gain under 4 meV more in the first or 8 meV in the second, and that gain is counted. One that runs out of steps may have up to 50 meV left. The size correction (after Kumagai and Oba) uses a static permittivity of 29 to 44 by axis. Of two sites it is on the one that is lowest at a charge of +1, by 0.01 eV in PBEsol. Its other charges were started only there, and on another site its levels may differ.", "Only the nearest neighbours are listed, so longer bonds may be left out.", "In such a compound of Ti, HSE06's gap may be too wide as well as too narrow, and the levels' depths err with it.", "The remaining notes are on the crystal's structure and ground state.", "The gap in r²SCAN is typically 20 to 30% too narrow, by our tests."], "caution": "Some of these results are doubtful; see the notes after them.", "values": {"host_band_gap_eV": 3.84, "stable_charges": [1, 0], "further_charges_may_be_stable": true, "transition_levels": [{"charges": "+1/0", "above_valence_band_eV": 3.64, "below_conduction_band_eV": 0.2}]}, "structure": {"cell": {"a": 5.701, "b": 29.168, "c": 5.722}, "sites": [["Ba", "8c", 0, 0.0677, 0], ["Ba", "8c", 0, 0.2016, 0.0016], ["Ti", "4a", 0, 0, 0.4855], ["Ti", "8c", 0, 0.1374, 0.4879], ["O", "8c", 0, 0.068, 0.5158], ["O", "8c", 0, 0.2036, 0.5152], ["O", "8d", 0.244, 0, 0.2691], ["O", "16e", 0.2446, 0.1369, 0.2669]], "relaxed_in": "r²SCAN", "starting_structure": "a calculated one from the Materials Project"}, "ground_state": {"method": "r²SCAN", "program": "our DFT code", "energy_above_hull_meV_per_atom": 3, "magnetic_order": "none"}, "notes_on_the_results": {"notes": ["VASP then ran HSE06 on two of the defect's structures and on the perfect cell, with the atoms held. Those are the states that were stable in r²SCAN or might become so, and the hybrid hasn't tested any other charge. The valence-band top is the perfect cell's highest level, moved by r²SCAN's step from its k-point to the true top, and the gap of 3.8 eV is HSE06's by our DFT code.", "As the Fermi level rises through the gap, the defect's charge goes from +1 to 0. (+1/0) lies 3.64 eV above the valence-band top and 0.20 eV below the conduction-band bottom. No negative state was found to be stable in the gap (but no starting structure put a second electron into the first one's distortion).", "Counting from the valence-band top, the study from r²SCAN's energies, in the same gap, has (+1/0) at 3.54 eV. That study's energy at a charge of 0 isn't plain r²SCAN's, whose self-interaction tends to spread a carrier. The trapped electron's energy is taken from its orbital, as calculated in the same structure without that carrier. Not all of that study's levels are settled.", "At a charge of +1, it has 8 O at 2.24 to 2.99 Å, where Ba had 12 O at 2.77 to 2.95 Å (of which 4 O are now 3.24 to 3.39 Å away), and lies 0.5 Å off the site. At a charge of 0, with one unpaired electron and 50% of the atoms' spin on one Ti, it has 8 O at 2.25 to 2.96 Å, where Ba had 12 O at 2.77 to 2.95 Å (of which 4 O are now 3.23 to 3.41 Å away), and lies 0.6 Å off the site.", "At a charge of 0, HSE06 leaves a force of 0.7 eV/Å, net of any in the perfect cell, on an atom, so that state might gain up to some tenths of an eV by relaxing.", "The 4f electrons of Ho are held in the core, so any band edge, level or trapping that they would bring is left out. At a charge of −1 the extra electrons spread widely from each of the search's usual starting structures that settled in PBEsol, whose conduction band lies too low. So four distorted starting structures were relaxed again at a k-point where that band lies 0.20 eV higher. None gave a settled structure with those electrons localised in the gap. A DX centre isn't ruled out."]}, "run_times": {"this_property": ["Our DFT code, r²SCAN single point (17 atoms, 40 k-points): 17 s on 4 vCPUs (AMD EPYC).", "Our DFT code, HSE06 single point with band energies (17 atoms, 49 k-points, bands at 4 k-points): 2.2 min on 16 vCPUs (AMD EPYC).", "Our DFT code, r²SCAN single point with band energies (17 atoms, 81 k-points, bands at 4 k-points): 24 s on 4 vCPUs (AMD EPYC).", "Our DFT code, r²SCAN DFPT Γ-point phonons, permittivity and Born charges with their ground state (17 atoms, 60 k-points, further k-points of its own for the field's response): 45 s on 16 vCPUs (AMD EPYC).", "pydefect, finite-size charge corrections, 18 runs: 2 to 8 s each on 4 vCPUs (AMD EPYC), summing to 58 s.", "Its runs, timed or not, include those on the perfect crystal, and the semilocal search for the defect's structures."]}}